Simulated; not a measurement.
{"formula": "PtF4", "space_group": "Fdd2", "property": "electric field gradients and quadrupole couplings", "method": {"name": "r²SCAN", "program": "dft", "known_error": "In our tests on 74 crystals, 83 quadrupole couplings of various elements lay typically 10% from the measured ones, and within 25% four times in five, though small ones can be far off."}, "notes": ["The gradients are for atoms at rest. Vzz is the tensor's principal value of largest size. A site's number counts its element's sites in the structure's order.", "Spin–orbit coupling is left out, which can move the gradients at and beside Pt. In our tests it moved some heavy elements' by next to nothing, and Bi's in Bi₂Se₃ by over half.", "The remaining notes are on the crystal's structure and ground state.", "In our tests on compounds of Rh, Ir, Pd, Pt or Au with oxygen or a halogen, the gap in r²SCAN was typically 30 to 50% narrower than HSE06's, which may itself be too wide.", "With spin–orbit coupling a gap in r²SCAN is usually too narrow, so it needn't be nearer the real one than the gap without."], "caution": "Some of these results are doubtful; see the notes after them.", "values": {"sites": {"Pt": {"Vzz_1e21_V_per_m2": null}, "F1": {"Vzz_1e21_V_per_m2": 31.4, "asymmetry": 0.0, "Vzz_axis": "towards a neighbouring Pt"}, "F2": {"Vzz_1e21_V_per_m2": 21.9, "asymmetry": 0.65, "Vzz_axis": "at 18° to its shortest bond (to Pt)"}}}, "structure": {"cell": {"a": 9.288, "b": 9.568, "c": 5.732}, "sites": [["Pt", "8a", 0, 0, 0], ["F", "16b", 0.1181, 0.0857, 0.7766], ["F", "16b", 0.12, 0.0878, 0.2602]], "relaxed_in": "r²SCAN", "starting_structure": "a measured one from the Crystallography Open Database"}, "ground_state": {"method": "r²SCAN", "program": "dft", "energy_above_hull_meV_per_atom": 0, "magnetic_order": "none"}, "notes_on_the_results": {"notes": ["In 10²¹ V/m², Vzz comes out as −7.23 (asymmetry 0.87) at Pt. That isn't given as a value, since it's what is left of large parts that cancel, on which our codes have disagreed.", "By Löwdin's projections, F1's p orbital along the axis of Vzz holds 1.52 electrons, and the two across it 1.98 each on average; F2's p orbital along the axis of Vzz holds 1.65 electrons, and the two across it 1.93 each on average. These counts move charge from anions to cations, so they compare only between sites with like neighbours, and to about 0.03 electron. They can explain a change of tens of percent in a gradient, but no smaller one.", "Where the asymmetry is near 1, Vzz's sign and axis say little."]}, "run_times": {"this_property": ["r²SCAN single point with electric field gradients (10 atoms, 288 k-points): 13 s on 4 vCPUs (Intel Xeon).", "r²SCAN single point (10 atoms, 288 k-points): 10 s on 4 vCPUs (AMD EPYC).", "Together these used 92 vCPU-seconds."]}}